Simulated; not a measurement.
{"formula": "C16H20MnN8O6", "space_group": "P-1", "property": "relaxed structure and formation energy", "method": {"name": "r²SCAN+rVV10", "program": "dft", "known_error": "On molecular and organic crystals with hydrogen in our tests, none with a Hubbard U, it put 14 formation energies 0.1 eV per atom below their measured enthalpies, and made volumes 5% too small, on average. Its competing phases and elements may have used one too. Put on one zero, their energies agreed within 0.13 meV per atom in nine of ten, but about one magnetic run in fifty ended in another state."}, "notes": ["The hull is built from a list of measured and predicted phases of these elements, in the same method. Most of those were relaxed by a learned potential and then loosely by DFT, which in a few left the potential's cell as it was.", "In our tests the cohesive energies of 22 transition metals missed by 0.4 eV per atom on average, and a compound carries its elements' errors in proportion.", "The formation energy leaves out zero-point energy, which matters with so much hydrogen.", "An organic compound can lie far above the hull and still keep, since its bonds change only over high barriers.", "The groups are judged by their atoms' distances, and leave out bonds to metals.", "A label such as C1 counts that element's sites, in the structure's order.", "The formation energy is relative to antiferromagnetic δ-Mn (lower in r²SCAN+rVV10 than its usual form), graphite, O₂ molecules, N₂ molecules and H₂ molecules.", "Our list of phases has no other structure of this formula, so none was compared.", "r²SCAN makes azides too stable beside N₂. In our tests without dispersion, 11 metal azides all came out below their measured formation enthalpies (Gray and Waddington, 1956, Proc. R. Soc. Lond. A 235, 106), by 0.5 to 1.1 eV for each N₃ group. So an azide can seem stable though the real one would release energy by giving off N₂.", "Without a U, the gap in r²SCAN+rVV10 of a compound with moments on an open d shell can be several times too narrow.", "r²SCAN+rVV10 can choose the wrong magnetic order, or give one to a crystal that really has none."], "caution": "Some of these results are doubtful; see the notes after them.", "values": {"formation_energy_eV_per_atom": -0.278, "energy_above_hull_meV_per_atom": 247, "cohesive_energy_eV_per_atom": 4.77, "band_gap_eV": 0.66, "gap_is_direct": false, "least_direct_gap_eV": 0.69, "density_g_per_cm3": 1.7, "volume_Å3_per_atom": 9.1, "magnetic_order": "ferromagnetic", "kind_of_order_is_decided_in_this_method": false, "net_moment_μB_per_formula_unit": 5.0, "covalent_groups_of_non_metals_per_formula_unit": {"C16H16N2O4": 1, "H2O": 2, "N3": 2}, "dimensions_of_bonding": 1, "is_polar": false, "nearest_neighbours_Å": {"O–H": 0.98, "C–H": 1.08, "N–N": 1.16, "C–O": 1.25, "C–N": 1.35, "C–C": 1.38, "Mn–O": 2.1}, "neighbours": {"Mn": "4 O (2 at 2.10 and 2 at 2.18 Å) and 2 N at 2.20 Å [MnO₄N₂ octahedron]", "C1": "2 H at 1.09 Å (110° apart), 1 N at 1.47 Å and 1 C at 1.52 Å (N–C–C 114°)", "C2": "2 H at 1.10 Å (108° apart) and 2 C at 1.52 and 1.53 Å (C–C–C 109°)", "C3": "2 O at 1.25 and 1.27 Å (127° apart) and 1 C at 1.51 Å", "C4 and C7": "1 H at 1.08 to 1.09 Å, 1 N at 1.35 Å and 1 C at 1.38 Å (N–C–C 120°)", "C5": "3 C (1 at 1.39, 1 at 1.40 and 1 at 1.51 Å)", "C6 and C8": "1 H at 1.08 to 1.09 Å and 2 C at 1.38 to 1.40 Å (C–C–C 119 to 120°)", "O1": "1 C at 1.25 Å", "O2": "1 C at 1.27 Å and 1 Mn at 2.10 Å (C–O–Mn 129°)", "O3": "2 H at 0.98 and 0.99 Å (111° apart) and 1 Mn at 2.18 Å", "N1": "1 N at 1.16 Å", "N2": "2 N at 1.16 and 1.19 Å (179° apart)", "N3": "1 N at 1.19 Å and 1 Mn at 2.20 Å (N–N–Mn 123°)", "N4": "3 C (2 at 1.35 and 1 at 1.47 Å)", "H1, H2, H3, H4, H6, H7, H9 and H10": "1 C at 1.08 to 1.10 Å", "H5": "1 O at 0.99 Å, facing 1 O at 1.75 Å (O–H···O 151°)", "H8": "1 O at 0.98 Å, facing 1 N at 1.80 Å (O–H···N 169°)"}, "lowest_mixture_of_other_formulas": [{"formula": "NH4CH2O2N", "space_group": "Ibam", "share_of_atoms": 0.503, "formation_energy_eV_per_atom": -0.731, "structure_is_from": "the Materials Project"}, {"formula": "C", "share_of_atoms": 0.248}, {"formula": "NH3", "space_group": "P2_13", "share_of_atoms": 0.105, "formation_energy_eV_per_atom": -0.365, "structure_is_from": "the Materials Project"}, {"formula": "C3H6N6", "space_group": "P2_1/c", "share_of_atoms": 0.098, "formation_energy_eV_per_atom": -0.23}, {"formula": "Mn3O4", "space_group": "I4_1/amd", "share_of_atoms": 0.046, "formation_energy_eV_per_atom": -2.125}], "energy_above_that_mixture_meV_per_atom": 247}, "structure": {"cell": {"a": 5.255, "b": 9.573, "c": 10.326, "alpha": 68.46, "beta": 74.71, "gamma": 79.72}, "sites": [["Mn", "1a", 0, 0, 0], ["C", "2i", 0.0482, 0.6378, 0.8097], ["C", "2i", 0.122, 0.5122, 0.9386], ["C", "2i", 0.1455, 0.1046, 0.673], ["C", "2i", 0.3065, 0.6542, 0.5706], ["C", "2i", 0.3332, 0.1907, 0.5409], ["C", "2i", 0.3588, 0.1656, 0.413], ["C", "2i", 0.4413, 0.7733, 0.7009], ["C", "2i", 0.5001, 0.7154, 0.4529], ["O", "2i", 0.0527, 0.9379, 0.342], ["O", "2i", 0.2177, 0.0773, 0.7884], ["O", "2i", 0.2582, 0.0946, 0.0741], ["N", "2i", 0.2042, 0.5982, 0.273], ["N", "2i", 0.2299, 0.6915, 0.1612], ["N", "2i", 0.2552, 0.7864, 0.0463], ["N", "2i", 0.2758, 0.6871, 0.6903], ["H", "2i", 0.0424, 0.2633, 0.1606], ["H", "2i", 0.0894, 0.3994, 0.2306], ["H", "2i", 0.192, 0.4079, 0.9143], ["H", "2i", 0.1655, 0.5835, 0.572], ["H", "2i", 0.2435, 0.0309, 0.175], ["H", "2i", 0.2307, 0.0932, 0.4051], ["H", "2i", 0.2818, 0.5436, 0.9695], ["H", "2i", 0.4393, 0.1245, 0.0304], ["H", "2i", 0.3998, 0.793, 0.8017], ["H", "2i", 0.5113, 0.695, 0.3552]], "relaxed_in": "r²SCAN+rVV10", "before_relaxation": {"source": "a measured one from the Crystallography Open Database", "space_group": "P-1", "cell": {"a": 5.476, "b": 9.734, "c": 10.412, "alpha": 66.6, "beta": 76.85, "gamma": 83.03}, "sites": [["Mn", "1a", 0, 0, 0], ["C", "2i", 0.0558, 0.6457, 0.8108], ["C", "2i", 0.1164, 0.516, 0.94], ["C", "2i", 0.1521, 0.1087, 0.6704], ["C", "2i", 0.2965, 0.6605, 0.5762], ["C", "2i", 0.3439, 0.1891, 0.5378], ["C", "2i", 0.3615, 0.1624, 0.4145], ["C", "2i", 0.445, 0.7788, 0.6989], ["C", "2i", 0.4851, 0.7186, 0.4597], ["O", "2i", 0.0346, 0.9373, 0.3468], ["O", "2i", 0.2089, 0.0918, 0.786], ["O", "2i", 0.2593, 0.0951, 0.0754], ["N", "2i", 0.2296, 0.5903, 0.2641], ["N", "2i", 0.2392, 0.6908, 0.1556], ["N", "2i", 0.25, 0.7924, 0.0434], ["N", "2i", 0.2753, 0.6945, 0.6915], ["H", "2i", 0.0095, 0.2705, 0.162], ["H", "2i", 0.0749, 0.3826, 0.2223], ["H", "2i", 0.1658, 0.4281, 0.9168], ["H", "2i", 0.1829, 0.5973, 0.5754], ["H", "2i", 0.2336, 0.0405, 0.1678], ["H", "2i", 0.2433, 0.1052, 0.4088], ["H", "2i", 0.2546, 0.5401, 0.9705], ["H", "2i", 0.4208, 0.1199, 0.0394], ["H", "2i", 0.4312, 0.7973, 0.7813], ["H", "2i", 0.4979, 0.6961, 0.3795]]}}, "measured": ["Measured at an unlisted temperature: a = 5.476 Å, b = 9.734 Å, c = 10.412 Å, α = 66.60°, β = 76.85° and γ = 83.03° (Wang et al., Dalton transactions, 2013; COD 7022504). The relaxed volume is 6.4% smaller. In the measured cell, the relaxed fractional coordinates put every atom but H within 0.18 Å of its measured place, and every H within 0.26 Å. A measured place of H is often rough, above all where it was found with X-rays, which hardly see H and put it too near the atom that it is bonded to."], "notes_on_the_results": {"notes": ["DFT reaches this structure both by itself and after a learned potential has taken the relaxation's first steps. No distortion of lower symmetry was looked for, except any that an order of spins or orbitals brings, so the crystal may be unstable against one.", "Another state ties with parallel spins, which are shown by convention.", "The lowest orders that were compared lie within 1 meV per magnetic atom of each other, so in this method the crystal would order only below about 10 K, if at all, unless other pairs of spins couple more strongly.", "Its volume ends 6% smaller than in the measured structure from which it began. The calculation leaves out thermal and zero-point expansion.", "The strongest bonds, judged by their lengths, form chains, and the shortest contact between those is N–H at 1.80 Å. Between atoms other than H it is O–N at 2.78 Å.", "The magnetic order is undecided, since the lowest states are too close to rank with confidence.", "The band gap runs from the top of the valence bands at the zone-boundary point k = (0.5, 0, 0.5) in the majority spin to the bottom of the conduction bands at the zone-boundary point k = (0.5, 0.5, 0) in the other. The least direct gap within one spin lies at a point near k = (0.41, 0.53, 0.23). Here k is in the reciprocal axes of the conventional cell."]}, "run_times": {"relaxation_and_ground_state": ["The learned potential PET-OMat, first guess at the structure, which DFT may not use (51 atoms): 28 s on 4 vCPUs (Intel Xeon).", "r²SCAN+rVV10 single point, 21 runs (spin-polarised): from 12 s (51 atoms, 24 k-points) to 54 s (102 atoms, 60 k-points, light settings) on 16 vCPUs (AMD EPYC), summing to 9.5 min.", "r²SCAN+rVV10 relaxation, 8 runs (spin-polarised): from 15 s (51 atoms, 24 k-points, 2 steps) to 2.0 min (102 atoms, 24 k-points, 18 steps) on 16 vCPUs (AMD EPYC), summing to 8.0 min.", "r²SCAN+rVV10 single point with band energies, 3 runs (51 atoms, 96 k-points, spin-polarised): from 36 s (bands at 44 k-points) to 63 s (bands at 184 k-points) on 16 vCPUs (AMD EPYC), summing to 2.3 min.", "Together these used 5.3 vCPU-hours."]}}